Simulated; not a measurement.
{"formula": "Y3AuO", "space_group": "Cmcm", "property": "electric field gradients and quadrupole couplings", "method": {"name": "r²SCAN", "program": "dft", "known_error": "These runs use's own PAW data, which differ from the ground state's."}, "notes": ["The gradients are for atoms at rest. Vzz is the tensor's principal value of largest size. A coupling is the size of eQVzz/h, for the isotope's tabulated quadrupole moment Q (Stone, IAEA, INDC(NDS)-0833, 2021). A site's number counts its element's sites in the structure's order.", "Spin–orbit coupling is left out, which can move the gradients at and beside Au. In our tests it moved some heavy elements' by next to nothing, and Bi's in Bi₂Se₃ by over half."], "caution": "Some of these results are doubtful; see the notes after them.", "values": {"sites": {"Y1": {"Vzz_1e21_V_per_m2": -5.39, "asymmetry": 0.22}, "Y2": {"Vzz_1e21_V_per_m2": 2.1, "asymmetry": 0.99}, "Au": {"Vzz_1e21_V_per_m2": 32.5, "asymmetry": 0.39, "Vzz_axis": "along a", "isotope": "197Au", "quadrupole_coupling_size_MHz": 430, "highest_NQR_line_MHz": 220}, "O": {"Vzz_1e21_V_per_m2": 0.78, "asymmetry": 0.63, "isotope": "17O", "quadrupole_coupling_size_MHz": 0.485, "highest_NQR_line_MHz": 0.136}}}, "structure": {"cell": {"a": 3.653, "b": 12.277, "c": 9.477}, "sites": [["Y", "4c", 0, 0.059, 0.25], ["Y", "8f", 0, 0.3724, 0.0592], ["Au", "4c", 0, 0.7516, 0.25], ["O", "4a", 0, 0, 0]], "relaxed_in": "r²SCAN", "starting_structure": "a calculated one from the Alexandria database"}, "ground_state": {"method": "r²SCAN", "program": "dft", "energy_above_hull_meV_per_atom": 58, "magnetic_order": "none"}, "notes_on_the_results": {"notes": ["By Löwdin's projections in the DFT code, Au's d orbitals hold 9.52 electrons, and dxy + dx²−y² − (dxz + dyz)/2 − dz² is −0.03, with z along the axis of Vzz. These counts move charge from anions to cations, so they compare only between sites with like neighbours, and to about 0.03 electron. A positive imbalance makes Vzz more positive, but uneven p orbitals, which aren't counted, often outweigh it.", "The gradient at Au is less sure than the known error says. Those of linear gold(I) were 11 to 38% too small, and those of square-planar gold(III) up to 1.9 mm/s off, most of all where the measured one is near zero.", "At Y1, Y2 and O, a coarser mesh of k-points may change the gradient by up to a quarter, or by 0.04 × 10²¹ V/m² where it is small.", "Where the asymmetry is near 1, Vzz's sign and axis say little."]}, "run_times": {"this_property": ["r²SCAN single point with electric field gradients (10 atoms, 1,920 k-points): 2.9 min on 4 vCPUs (Intel Xeon).", "r²SCAN single point with electric field gradients on a coarser k-mesh as a check (10 atoms, 864 k-points): 70 s on 4 vCPUs (Intel Xeon).", "r²SCAN single point (10 atoms, 432 k-points, spin-polarised): 57 s on 16 vCPUs (AMD EPYC).", "Together these used 31 vCPU-minutes."]}}